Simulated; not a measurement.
{"material": "amorphous SiO₂/largely crystalline HfO₂ with an oxide layer of 75% Nb and 25% Sr", "family": "dipole layers between amorphous silica and largely crystalline hafnia", "design": {"dopant": "Sr", "codopant": "Nb", "share": 75}, "added_cations_1e14_per_cm2": {"Nb": 5.44, "Sr": 1.81}, "method": "Learned potentials made this structure. NEP89 quenched the two films, and PET-MAD relaxed them, and then, with every mass set to 25 u, melted the middle of the stack at 5000 K, held it at 3200 K for 4.5 ps, cooled it to 1400 K in 9 ps and then to 100 K, and relaxed it. r²SCAN at 500 eV (PAW, Γ point, dipole correction) then relaxed it for up to 12 steps, towards 0.12 eV/Å. Atoms tagged 0 stayed where the potentials put them, and those tagged 2 moved as one body. The undoped stacks' and crystalline oxides' values were calculated beforehand in the DFT code, with the same PAW files. A threshold shift is the vacuum step of a blank, which is the same stack with a layer of HfO₂, less this stack's.", "check_against_measurements": "This method missed its check: for six elements, differences between mean shifts were 0.32 V off, where 0.25 was allowed and predicting no change gives 0.44. That supports a large change's direction, and not its size. The other quantities are unchecked. No measured shift was compared for Nb. Measured with Sr alone, in other stacks: the most negative of five caps of unknown dose (Kirsch et al., Applied Physics Letters, 2008), whose shifts were 0.25 to 0.6 V in size (Sivasubramani et al., VLSI Symposium 2007).", "limits": "There is no silicon channel, gate metal or fixed charge, and the layer was put at the interface by hand. The potentials have no explicit long-range electrostatics. PET-MAD's energies favour large dipoles more than r²SCAN's do, so it probably exaggerates differences between layers. The slab's free faces can set its gap. The melt's height is fixed by an assumed volume for each oxide, which the added thickness mostly repeats.", "note": "This is one small glass. Its step scatters from glass to glass by 0.6 to 1.2 V, depending on the layer, so only the mean of many is a prediction. A state's shares are as the DFT code divides it among the atoms, and another division would give other shares.", "zero_of_the_shifts": "The blank only adds HfO₂ to HfO₂, which should shift nothing, yet its vacuum step lies 0.26 ± 0.05 V from that of the stack with no layer, for an unknown cause. So the zero of these shifts is unsure by about that much, and those from the blank were mostly more negative than the measured ones.", "threshold_shift_of_all_cells_V": {"mean": -0.516, "standard_error": 0.071, "cells": 128, "mean_from_the_stack_with_no_layer": -0.252}, "r2SCAN": {"vacuum_step_hafnia_less_silica_eV": -2.153, "slab_gap_eV": 3.42, "highest_filled_state_shares": {"Si": 0.01, "O": 0.96, "Hf": 0.01, "Nb": 0.02, "Sr": 0.0}, "lowest_empty_state_shares": {"Si": 0.0, "O": 0.32, "Hf": 0.06, "Nb": 0.61, "Sr": 0.0}, "threshold_shift_V": 0.132, "largest_force_left_eV_per_angstrom": 0.068, "dopants": {"Nb": {"effective_coordination_number": 4.77, "oxygen_bond_angstrom": 1.926, "share_of_its_oxygens_on_Si": 0.3, "share_of_its_oxygens_on_Hf": 0.48}, "Sr": {"effective_coordination_number": 5.14, "oxygen_bond_angstrom": 2.624, "share_of_its_oxygens_on_Si": 0.27, "share_of_its_oxygens_on_Hf": 0.45}}, "Si_O_Si_bridges": 42, "oxygens_on_one_Si": 12, "O_O_bonds": 0}, "structure_from_the_learned_potentials": {"cell_angstrom": [10.5, 10.5, 30.0], "elements": "Si O O Si O O Si O O O O O O O O O O O Si Si O Si O O O O Si Si O O Si O O Si Si O Si O Si Si O O O O Si Si O O O O O O O Si Si O O O Si Si Si O O Si O O O Si O O O Si O Hf Hf O Hf O O O Hf O O Hf O O O O O O Hf Hf Hf O O O O Hf O Hf Hf O O Hf Hf O O Hf O Hf Hf O Hf O Hf O Hf O O O O O Hf O O Hf O O O Hf O O O O O O O O O O O Hf O Hf O O Nb O Nb O O O O Nb Sr Sr O O O Nb Nb O O O O O O Nb O", "tags": "1101100101110010011011110110010001000101000001111001001000110110100010101112221221122122211212112222111212211222211211112211221211212112212211121111111111111111111111111", "positions_angstrom": [[5.18, 9.602, 11.204], [3.619, 6.83, 9.867], [6.627, 9.704, 5.612], [9.556, 2.457, 12.3], [4.471, 5.76, 14.809], [6.718, 4.893, 7.806], [4.509, 2.993, 8.519], [5.889, 2.91, 9.348], [7.6, 8.615, 7.904], [10.468, 1.121, 12.435], [5.375, 5.794, 11.571], [6.564, 9.55, 10.35], [5.556, 5.339, 5.468], [1.045, 4.351, 6.129], [4.021, 9.841, 10.093], [8.348, 3.036, 8.469], [1.243, 9.675, 5.743], [7.477, 4.642, 10.431], [1.178, 6.218, 11.409], [0.204, 8.68, 6.519], [5.194, 0.231, 12.314], [7.011, 2.8, 13.789], [2.502, 0.482, 12.538], [0.825, 7.454, 10.389], [4.457, 6.346, 7.588], [8.026, 2.091, 12.708], [4.092, 6.774, 11.408], [7.862, 9.688, 6.688], [9.864, 2.401, 6.432], [0.085, 6.143, 12.571], [4.021, 10.445, 8.628], [7.293, 3.114, 6.021], [2.915, 6.08, 5.495], [0.79, 3.317, 10.095], [3.371, 5.82, 8.651], [4.822, 3.277, 6.939], [7.117, 3.914, 9.049], [9.095, 8.881, 10.08], [1.555, 5.878, 6.385], [6.97, 5.988, 11.195], [3.652, 4.265, 9.068], [3.831, 10.454, 5.508], [1.917, 5.953, 7.966], [3.85, 1.557, 8.718], [6.113, 4.17, 6.467], [1.289, 0.78, 11.524], [7.1, 7.103, 10.022], [7.645, 1.87, 18.812], [5.494, 2.694, 13.294], [1.891, 1.73, 6.361], [5.171, 9.845, 7.647], [1.723, 2.144, 10.729], [8.015, 0.734, 7.177], [0.844, 2.901, 6.865], [1.732, 8.586, 17.137], [9.223, 9.119, 6.011], [2.683, 10.059, 7.793], [0.941, 3.118, 8.479], [0.189, 8.82, 9.762], [7.595, 8.561, 9.555], [2.395, 0.167, 6.306], [7.903, 6.31, 12.459], [4.08, 0.52, 14.906], [8.362, 2.306, 6.998], [0.923, 10.079, 10.488], [4.749, 7.971, 5.589], [0.517, 7.113, 6.127], [4.431, 6.442, 5.974], [1.227, 4.825, 10.539], [0.293, 8.938, 8.126], [9.822, 3.024, 10.778], [5.069, 9.499, 6.048], [0.478, 7.52, 17.372], [6.344, 2.24, 20.434], [6.248, 8.99, 20.388], [3.662, 9.098, 22.712], [4.779, 7.35, 23.001], [6.144, 0.347, 24.473], [2.198, 9.261, 18.643], [3.66, 5.604, 22.713], [4.777, 0.349, 22.998], [4.696, 5.508, 18.898], [4.657, 3.387, 16.596], [7.443, 9.092, 24.102], [3.662, 2.101, 22.711], [10.264, 7.358, 20.8], [8.912, 5.596, 22.713], [6.188, 2.093, 22.515], [8.587, 0.343, 24.524], [7.315, 3.877, 17.476], [9.017, 7.568, 18.687], [2.194, 9.097, 24.106], [0.898, 5.585, 20.321], [3.338, 3.851, 24.525], [2.262, 7.351, 20.484], [7.497, 4.028, 20.21], [8.587, 3.841, 24.522], [4.777, 3.852, 22.999], [8.592, 7.345, 24.53], [7.439, 2.092, 24.099], [0.667, 5.44, 16.754], [6.98, 2.087, 15.297], [7.574, 4.282, 14.042], [2.191, 2.099, 24.101], [3.587, 7.236, 18.982], [0.895, 3.85, 24.475], [8.914, 9.092, 22.712], [1.079, 9.079, 20.429], [5.079, 3.822, 20.963], [10.031, 7.344, 23.004], [10.027, 3.844, 22.999], [0.942, 9.088, 22.522], [7.442, 5.594, 24.102], [10.297, 0.37, 20.902], [3.772, 0.372, 19.154], [3.343, 7.352, 24.532], [1.169, 2.088, 20.355], [5.088, 0.36, 20.76], [7.652, 0.437, 20.851], [2.041, 5.656, 18.588], [6.19, 9.091, 22.518], [6.15, 7.345, 24.475], [3.367, 3.788, 18.517], [2.28, 3.804, 20.278], [6.145, 3.848, 24.473], [2.191, 5.6, 24.105], [7.553, 9.452, 18.902], [0.938, 2.093, 22.517], [10.045, 9.306, 19.056], [8.965, 3.654, 18.671], [6.189, 5.595, 22.517], [6.51, 9.273, 15.186], [0.94, 5.593, 22.519], [10.283, 3.814, 20.743], [2.367, 0.321, 20.624], [3.338, 0.351, 24.523], [8.911, 2.092, 22.709], [9.788, 5.632, 18.816], [0.9, 7.344, 24.48], [0.896, 0.349, 24.474], [4.763, 8.994, 18.98], [6.142, 5.53, 20.404], [5.017, 7.322, 20.866], [10.028, 0.344, 23.0], [5.898, 0.485, 17.332], [4.912, 2.261, 18.933], [9.166, 5.337, 13.649], [4.662, 8.217, 11.965], [7.305, 9.655, 16.73], [2.264, 3.936, 16.846], [2.675, 6.421, 12.138], [2.986, 3.044, 13.945], [2.405, 1.839, 18.571], [6.224, 2.425, 16.985], [4.254, 8.406, 14.781], [0.632, 1.451, 16.463], [10.134, 3.752, 17.05], [10.162, 1.882, 18.923], [7.411, 7.139, 19.954], [4.016, 1.397, 13.402], [8.862, 0.387, 19.413], [8.819, 0.243, 16.924], [9.631, 5.873, 15.315], [1.771, 5.573, 15.078], [3.108, 7.652, 17.0], [7.998, 7.854, 17.06], [1.593, 9.753, 16.1], [3.294, 4.478, 15.141], [10.031, 3.618, 13.346]]}, "structure_after_r2SCAN": {"cell_angstrom": [10.5, 10.5, 30.0], "elements": "Si O O Si O O Si O O O O O O O O O O O Si Si O Si O O O O Si Si O O Si O O Si Si O Si O Si Si O O O O Si Si O O O O O O O Si Si O O O Si Si Si O O Si O O O Si O O O Si O Hf Hf O Hf O O O Hf O O Hf O O O O O O Hf Hf Hf O O O O Hf O Hf Hf O O Hf Hf O O Hf O Hf Hf O Hf O Hf O Hf O O O O O Hf O O Hf O O O Hf O O O O O O O O O O O Hf O Hf O O Nb O Nb O O O O Nb Sr Sr O O O Nb Nb O O O O O O Nb O", "tags": "1101100101110010011011110110010001000101000001111001001000110110100010101112221221122122211212112222111212211222211211112211221211212112212211121111111111111111111111111", "positions_angstrom": [[5.208, 9.556, 11.175], [3.614, 6.837, 9.855], [6.627, 9.704, 5.612], [9.577, 2.445, 12.235], [4.44, 5.774, 14.513], [6.718, 4.893, 7.806], [4.509, 2.993, 8.519], [5.883, 2.924, 9.361], [7.6, 8.615, 7.904], [10.514, 1.131, 12.444], [5.36, 5.723, 11.511], [6.6, 9.534, 10.348], [5.556, 5.339, 5.468], [1.045, 4.351, 6.129], [4.04, 9.828, 10.088], [8.348, 3.036, 8.469], [1.243, 9.675, 5.743], [7.516, 4.638, 10.428], [1.198, 6.201, 11.359], [0.204, 8.68, 6.519], [5.208, 0.134, 12.334], [6.98, 2.762, 13.543], [2.511, 0.371, 12.474], [0.873, 7.443, 10.35], [4.457, 6.346, 7.588], [8.037, 2.037, 12.525], [4.097, 6.723, 11.38], [7.862, 9.688, 6.688], [9.864, 2.401, 6.432], [0.049, 6.105, 12.463], [4.021, 10.445, 8.628], [7.293, 3.114, 6.021], [2.915, 6.08, 5.495], [0.847, 3.299, 10.081], [3.371, 5.82, 8.651], [4.822, 3.277, 6.939], [7.117, 3.914, 9.049], [9.095, 8.771, 10.084], [1.555, 5.878, 6.385], [6.942, 5.983, 11.142], [3.652, 4.265, 9.068], [3.831, 10.454, 5.508], [1.917, 5.953, 7.966], [3.85, 1.557, 8.718], [6.113, 4.17, 6.467], [1.298, 0.748, 11.493], [7.023, 7.078, 9.953], [7.541, 1.848, 18.442], [5.468, 2.683, 13.037], [1.891, 1.73, 6.361], [5.171, 9.845, 7.647], [1.765, 2.111, 10.717], [8.015, 0.734, 7.177], [0.844, 2.901, 6.865], [1.649, 8.556, 16.789], [9.223, 9.119, 6.011], [2.683, 10.059, 7.793], [0.941, 3.118, 8.479], [0.182, 8.787, 9.747], [7.594, 8.524, 9.538], [2.395, 0.167, 6.306], [7.854, 6.395, 12.398], [4.043, 0.613, 14.842], [8.362, 2.306, 6.998], [0.868, 10.076, 10.462], [4.749, 7.971, 5.589], [0.517, 7.113, 6.127], [4.431, 6.442, 5.974], [1.296, 4.802, 10.517], [0.293, 8.938, 8.126], [9.872, 3.006, 10.731], [5.069, 9.499, 6.048], [0.427, 7.477, 17.08], [6.251, 2.192, 20.061], [6.156, 8.954, 19.997], [3.545, 9.055, 22.329], [4.663, 7.307, 22.618], [6.028, 0.304, 24.09], [2.096, 9.256, 18.283], [3.544, 5.56, 22.33], [4.66, 0.306, 22.615], [4.62, 5.469, 18.523], [4.613, 3.385, 16.26], [7.326, 9.049, 23.719], [3.545, 2.058, 22.328], [10.157, 7.318, 20.433], [8.796, 5.553, 22.33], [6.072, 2.05, 22.132], [8.47, 0.3, 24.141], [7.241, 3.86, 17.122], [8.932, 7.517, 18.31], [2.078, 9.054, 23.723], [0.797, 5.543, 19.958], [3.221, 3.807, 24.142], [2.162, 7.326, 20.129], [7.391, 3.982, 19.85], [8.47, 3.798, 24.14], [4.66, 3.808, 22.616], [8.475, 7.301, 24.147], [7.323, 2.049, 23.716], [0.633, 5.394, 16.45], [6.96, 2.009, 15.024], [7.51, 4.254, 13.806], [2.075, 2.056, 23.718], [3.499, 7.183, 18.641], [0.779, 3.806, 24.092], [8.797, 9.049, 22.329], [0.979, 9.039, 20.056], [4.96, 3.776, 20.573], [9.914, 7.301, 22.621], [9.91, 3.801, 22.616], [0.826, 9.044, 22.138], [7.325, 5.55, 23.719], [10.183, 0.329, 20.518], [3.658, 0.32, 18.804], [3.227, 7.308, 24.149], [1.07, 2.044, 19.982], [4.974, 0.321, 20.392], [7.54, 0.379, 20.448], [1.984, 5.621, 18.255], [6.074, 9.047, 22.134], [6.033, 7.301, 24.092], [3.298, 3.744, 18.186], [2.163, 3.773, 19.925], [6.029, 3.804, 24.09], [2.075, 5.556, 23.722], [7.459, 9.388, 18.521], [0.822, 2.05, 22.134], [9.951, 9.248, 18.694], [8.891, 3.615, 18.305], [6.073, 5.551, 22.134], [6.512, 9.262, 14.819], [0.823, 5.55, 22.136], [10.174, 3.772, 20.38], [2.264, 0.276, 20.283], [3.221, 0.307, 24.14], [8.795, 2.048, 22.326], [9.713, 5.581, 18.466], [0.784, 7.3, 24.097], [0.779, 0.306, 24.091], [4.664, 8.96, 18.615], [6.052, 5.484, 20.026], [4.906, 7.276, 20.485], [9.911, 0.3, 22.616], [5.881, 0.425, 16.992], [4.835, 2.201, 18.552], [9.1, 5.342, 13.505], [4.702, 8.156, 11.913], [7.279, 9.645, 16.368], [2.209, 3.878, 16.525], [2.676, 6.409, 12.118], [2.938, 3.028, 13.672], [2.318, 1.805, 18.239], [6.161, 2.383, 16.683], [4.222, 8.413, 14.5], [0.579, 1.439, 16.012], [10.084, 3.697, 16.717], [10.069, 1.844, 18.566], [7.305, 7.091, 19.573], [3.999, 1.385, 13.277], [8.783, 0.34, 19.004], [8.804, 0.233, 16.696], [9.547, 5.901, 15.16], [1.754, 5.566, 14.814], [3.037, 7.643, 16.665], [7.942, 7.833, 16.683], [1.476, 9.696, 15.732], [3.288, 4.474, 14.85], [9.991, 3.602, 13.3]]}, "run_times": ["melt and quench of 2 cells with the learned potential PET-MAD, 64 runs (169 atoms): 2,205 to 4,944 s each on 4 vCPUs (AMD EPYC, Intel Xeon).", "r²SCAN relaxation, 128 runs (169 atoms): 111 to 1,099 s each on 16 vCPUs (AMD EPYC, Intel Xeon).", "HSE06 single point, 4 runs (169 atoms): 455 to 618 s each on 16 vCPUs (AMD EPYC)."]}